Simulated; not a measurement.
{"title": "Cl* + H* → HCl(g), at neighbouring atoms of two dimers in one row (Si–Cl and Si–H) on otherwise H-covered Si(001)-2×1, strained by +1.5% in its plane", "sort": "recombinative desorption", "process": "epitaxy on Si from the vapour, or its doping, pretreatment or contamination", "equation": "Cl* + H* → HCl(g)", "surface": "H-covered Si(001)-2×1, strained by +1.5% in its plane: rows of dimers, eight to a cell. Each dangling bond bears H, except at the reacting site. The site is neighbouring atoms of two dimers in one row (Si and Si), of which the first bears Cl and the second H. In the equation, * marks a group on the surface.", "series": [{"series": "recombinative desorption, as the strain changes (reaction: Cl* + H* → HCl(g); crystal: Si; face: (001)-2×1; cover of the other sites: H; at neighbouring atoms of two dimers in one row (Si–Cl and Si–H))", "what_changes": "the strain", "here": "strained by +1.5% in its plane"}, {"series": "recombinative desorption, as the reaction changes (crystal: Si; face: (001)-2×1; cover of the other sites: H; site: neighbouring atoms of two dimers in one row; strain: strained by +1.5% in its plane)", "what_changes": "the reaction", "here": "Cl* + H* → HCl(g), at neighbouring atoms of two dimers in one row (Si–Cl and Si–H)"}, {"series": "recombinative desorption, as the site changes (reaction: Cl* + H* → HCl(g); crystal: Si; face: (001)-2×1; cover of the other sites: H; strain: strained by +1.5% in its plane)", "what_changes": "the site", "here": "at neighbouring atoms of two dimers in one row (Si–Cl and Si–H)"}, {"series": "recombinative desorption, as the cover of the other sites changes (reaction: Cl* + H* → HCl(g); crystal: Si; face: (001)-2×1; strain: strained by +1.5% in its plane; at neighbouring atoms of two dimers in one row (Si–Cl and Si–H))", "what_changes": "the cover of the other sites", "here": "H"}, {"series": "recombinative desorption, as the crystal changes (reaction: Cl* + H* → HCl(g); face: (001)-2×1; cover of the other sites: H; site: neighbouring atoms of two dimers in one row; strain: strained by +1.5% in its plane)", "what_changes": "the crystal", "here": "Si, at neighbouring atoms of two dimers in one row (Si–Cl and Si–H)"}], "method": {"slab": "The slab has 7 atomic layers, and was built, before its strain, at the bulk's r²SCAN+rVV10 lattice constants. Its lowest two layers are held, as is the underside's ending of H. The top's reconstruction and cover were chosen, and weren't tested against others. For this record DFT relaxed all but the 64 held atoms of the slab's 160 (Si₁₁₂H₄₇Cl), in a periodic cell of 15.61 by 15.61 Å at 90° (2.44 nm²) that is 25 Å high.", "dft": "Plane-wave PAW DFT in our DFT code, with a cutoff of 510 eV (around which the plane waves fade out), the single k-point (0.25, 0.25), Gaussian smearing of 0.02 eV and a dipole correction. Each gas is one molecule in a box, at the same cutoff. Structures were converged on r²SCAN+rVV10's own forces, to 0.03 eV/Å unless a doubt says otherwise, by our optimiser, in which a learned potential only chooses the next point. Each energy is then a single point with a search for lower electronic states, magnetic ones included. The values in HSE06-D3(BJ), rev-vdW-DF2 and RPBE are such single points on r²SCAN+rVV10's structures, and not those methods' own minima or saddles. RPBE has no dispersion term, so can put a state that dispersion binds, as it does a large adsorbed molecule, far too high.", "search": "Paths were searched with the potential PET-MAD (PET-MAD-S 1.6, learned from r²SCAN without spin), with D3(BJ) added. From 1 choice of reacting atoms it relaxed 95 poses with the bonds half made, tried to climb from 1 of them to saddles, and drove the bonds from 10 other starts, and found 6 paths, repeats included. 2 of the lowest paths were then tried in DFT. The record gives one that runs downhill from the gas if there is one, and otherwise the lowest, preferring those without side reactions. Each saddle has a negative curvature in DFT, and was followed down on both sides. A lower path, or another reaction altogether, may exist.", "zero_point_terms": "They are harmonic, from the vibrations of 11 atoms at and around the reacting bonds, with all the others held. Each is for r²SCAN+rVV10's own states, and needn't suit a method whose value is between others."}, "known_errors": ["This sort of step missed our check against measurements. Against 6 measured barriers to the desorption of H₂ from Si, Ge and diamond, and of HCl and HBr from Ge, with zero-point terms added and the lowest of our mechanisms for each, r²SCAN+rVV10 was off by 0.33 eV on average (15% of their mean size), and too high in 4. On the same structures the error was 0.34 eV (15%) in HSE06-D3(BJ), 0.43 eV (19%) in rev-vdW-DF2, 0.49 eV (21%) in RPBE. Of 8 differences over 0.3 eV between those cases, r²SCAN+rVV10 had the right sign in 8, and was off by 0.63 eV (39%) on average. Most of the references rest on desorption peaks with an assumed prefactor, and are uncertain by about 15%. The largest misses, on diamond, are each for one mechanism. ", "In 94 random steps of this kind, a second search with two to four times the tries found a path more than 0.1 eV lower, or one with no barrier, in 6, where barriers averaged 1.0 eV. Six slower ones hadn't ended, and neither search can find a mechanism that wasn't among its routes.", "On our structures, mostly of non-metals, VASP's single points repeated 133 of r²SCAN+rVV10's barriers to 0.008 eV on average (1% of their mean size), and 159 reaction energies to 0.012 eV (1%). A finer k-mesh moved such values by under 0.01 eV on average (under 1%), and by 0.17 eV at most.", "Energies are electronic ones, extrapolated to no smearing, with no zero-point, thermal or entropy terms and no spin–orbit coupling. They hold for this slab and coverage, and the slab's size wasn't varied for this case."], "doubts": ["Some of these results are doubtful; see the notes after them."], "reacting_bonds": {"site_and_mechanism": "the two groups join and leave", "bonds_to_form": ["Cl160–H159"], "bonds_to_break": ["Si15–H159"], "bonds_free_to_break_or_stay": ["Si11–Cl160"]}, "outcome": "One saddle was found on the path. The path's largest rise is from the surface before the step to the products apart.", "values": [{"quantity": "barrier", "definition": "The energy of the saddle less that of the surface before the step.", "eV": {"r²SCAN+rVV10": 2.98, "HSE06-D3(BJ)": 2.95, "rev-vdW-DF2": 2.74, "RPBE": 2.7}, "agreement": "The slab's 3 methods with dispersion span 0.24 eV, or 8% of r²SCAN+rVV10's value.", "zero_point_term_to_add_eV": {"r²SCAN+rVV10": -0.08}}, {"quantity": "reverse barrier", "definition": "The energy of the saddle less that of the path's end.", "eV": {"r²SCAN+rVV10": 0.05, "HSE06-D3(BJ)": 0.09, "rev-vdW-DF2": -0.13, "RPBE": -0.13}, "agreement": "The slab's 3 methods with dispersion disagree on the sign, and span 0.22 eV. RPBE, without dispersion, has the opposite sign to r²SCAN+rVV10.", "zero_point_term_to_add_eV": {"r²SCAN+rVV10": -0.03}}, {"quantity": "largest rise", "definition": "Each method's own largest rise from one state to a later one, between the reactants and the products, among the states that it calculated. In r²SCAN+rVV10 it's from the surface before the step to the products apart.", "eV": {"r²SCAN+rVV10": 3.13, "HSE06-D3(BJ)": 3.12, "rev-vdW-DF2": 3.08, "RPBE": 2.83}, "agreement": "The slab's 3 methods with dispersion span 0.05 eV, or 2% of r²SCAN+rVV10's value.", "zero_point_term_to_add_eV": {"r²SCAN+rVV10": -0.08}}, {"quantity": "reaction energy", "definition": "The energy of the products apart less that of the surface before the step. It's negative where the step releases energy. The surface after is the lowest of 3 relaxed forms.", "eV": {"r²SCAN+rVV10": 3.13, "HSE06-D3(BJ)": 3.12, "rev-vdW-DF2": 3.08, "RPBE": 2.73}, "agreement": "The slab's 3 methods with dispersion agree on the sign, and span 0.05 eV, or 2% of r²SCAN+rVV10's value. RPBE, without dispersion, has the same sign as r²SCAN+rVV10.", "zero_point_term_to_add_eV": {"r²SCAN+rVV10": -0.08}}, {"quantity": "reaction energy before anything leaves", "definition": "The energy of the path's end less that of the surface before the step.", "eV": {"r²SCAN+rVV10": 2.93, "HSE06-D3(BJ)": 2.87, "rev-vdW-DF2": 2.87, "RPBE": 2.83}, "agreement": "The slab's 3 methods with dispersion agree on the sign, and span 0.06 eV, or 2% of r²SCAN+rVV10's value. RPBE, without dispersion, has the same sign as r²SCAN+rVV10.", "zero_point_term_to_add_eV": {"r²SCAN+rVV10": -0.05}}, {"quantity": "desorption energy of what leaves", "definition": "The energy of the products apart less that of the path's end. It includes the surface's relaxation afterwards, and no barrier to it was searched for.", "eV": {"r²SCAN+rVV10": 0.2, "HSE06-D3(BJ)": 0.26, "rev-vdW-DF2": 0.21, "RPBE": -0.1}, "agreement": "The slab's 3 methods with dispersion agree on the sign, and span 0.06 eV, or 30% of r²SCAN+rVV10's value. RPBE, without dispersion, has the opposite sign to r²SCAN+rVV10.", "zero_point_term_to_add_eV": {"r²SCAN+rVV10": -0.03}}], "rate_constants": {"about": "log₁₀ of rates in s⁻¹ over one saddle at one site, by harmonic transition-state theory. Each takes its method's energies, and r²SCAN+rVV10's quantum vibrations of the atoms that the zero-point terms cover, with those under 50 cm⁻¹ raised to that. The spread is that of the methods with dispersion. It isn't the whole error, since tunnelling, other paths, anharmonic motion and the other atoms' entropy are left out. None is given where a barrier is too low for the theory, or from a molecule that the method binds by under 3kT. They haven't been checked against measurements, and aren't rates of growth or etching.", "tables": [{"of": "From the surface before the step over the saddle. The products lie above this saddle, so the whole step can be far slower.", "rates": [{"celsius": 400, "log10_per_second": {"r²SCAN+rVV10": -8.0, "HSE06-D3(BJ)": -7.8, "rev-vdW-DF2": -6.2, "RPBE": -6.0}, "spread_in_decades": 1.8}, {"celsius": 600, "log10_per_second": {"r²SCAN+rVV10": -3.0, "HSE06-D3(BJ)": -2.8, "rev-vdW-DF2": -1.6, "RPBE": -1.4}, "spread_in_decades": 1.4}, {"celsius": 800, "log10_per_second": {"r²SCAN+rVV10": 0.2, "HSE06-D3(BJ)": 0.3, "rev-vdW-DF2": 1.3, "RPBE": 1.5}, "spread_in_decades": 1.1}, {"celsius": 1000, "log10_per_second": {"r²SCAN+rVV10": 2.4, "HSE06-D3(BJ)": 2.5, "rev-vdW-DF2": 3.3, "RPBE": 3.5}, "spread_in_decades": 0.9}]}, {"of": "Backwards from the path's end over the saddle. The molecule can desorb instead, so this doesn't rank gases by how readily they react.", "rates": [{"celsius": 400, "log10_per_second": {"r²SCAN+rVV10": null, "HSE06-D3(BJ)": 11.5, "rev-vdW-DF2": null, "RPBE": null}}, {"celsius": 600, "log10_per_second": {"r²SCAN+rVV10": null, "HSE06-D3(BJ)": 11.6, "rev-vdW-DF2": null, "RPBE": null}}]}]}, "notes": ["Where two minima follow each other on the path, the saddle between them wasn't located. They can differ in conformation or in bonding."], "states": {"about": "All of these are r²SCAN+rVV10's, unless a key names another method. An atom's number is its place in the cell, and a bonded neighbour is any atom within about 1.3 times the sum of the covalent radii, which at a saddle can be a mere contact. Energies count from the surface before the step, with any arriving gas far away. An imaginary wavenumber is from DFT's curvature along a direction that the optimiser's model gave, so its size is a lower limit. Stiff vibrations are the harmonic ones above 1300 cm⁻¹, of the atoms around the reacting bonds alone. Bader's charges are left out where their basins were doubtful, and on a slab with covalent bonds between like atoms, where their signs can mislead. Löwdin's are on another scale, and are too positive by the electrons that their orbitals miss, as their mean shows. Atoms' moments are Hirshfeld's. A slab's gap and edges are those of the whole thin slab at its k-points, surface states and underside included, so they aren't the material's own. Those points omit Γ, so they can overstate even the slab's gap, and serve only to compare states. Where a molecule has no bound empty level, its LUMO is a state of its box. The dipole is the whole cell's, and is positive where its positive end is on top.", "in_order": [{"state": "the surface before the step", "is": "a minimum", "energy_eV": 0.0, "lengths_Å": {"Cl160–H159": 3.94, "Si15–H159": 1.49, "Si11–Cl160": 2.09}, "stiff_vibrations_per_cm": [2156, 2161, 2164], "bonded_neighbours_Å": {"Si11": "Cl160 2.09, Si23 2.37, Si27 2.37, Si12 2.42", "Si15": "H159 1.49, Si27 2.37, Si31 2.37, Si16 2.41", "H159": "Si15 1.49", "Cl160": "Si11 2.09"}, "loewdin_charges_e": {"Si11": 0.37, "Si15": 0.15, "H159": -0.04, "Cl160": -0.25, "mean of all atoms": 0.04}, "gap_eV": {"r²SCAN+rVV10": 1.81, "HSE06-D3(BJ)": 2.26}, "band_edges_from_the_vacuum_eV": {"r²SCAN+rVV10": {"highest_filled": -5.51, "lowest_empty": -3.71}, "HSE06-D3(BJ)": {"highest_filled": -5.77, "lowest_empty": -3.51}}, "dipole_e_Å": 0.04}, {"state": "the path's start", "is": "a minimum", "energy_eV": 0.0, "lengths_Å": {"Cl160–H159": 3.93, "Si15–H159": 1.49, "Si11–Cl160": 2.09}}, {"state": "the saddle", "is": "a saddle", "energy_eV": 2.98, "lengths_Å": {"Cl160–H159": 1.35, "Si15–H159": 2.19, "Si11–Cl160": 3.35}, "angles_deg": {"Si15–H159–Cl160": 162, "Si11–Cl160–H159": 79}, "imaginary_wavenumber_per_cm": 128, "stiff_vibrations_per_cm": [1806, 2155, 2168], "bonded_neighbours_Å": {"Si11": "Si27 2.32, Si23 2.35, Si12 2.40", "Si15": "Si27 2.36, Si31 2.37, Si16 2.42", "H159": "Cl160 1.35", "Cl160": "H159 1.35"}, "loewdin_charges_e": {"Si11": 0.14, "Si15": -0.1, "H159": 0.2, "Cl160": -0.23, "mean of all atoms": 0.04}, "moments_muB": {"cell": 0.0, "Si11": -0.31, "Si15": 0.24}, "gap_eV": {"r²SCAN+rVV10": 0.51, "HSE06-D3(BJ)": 0.72}, "dipole_e_Å": -0.09}, {"state": "intermediate 1", "is": "a minimum", "energy_eV": 2.92, "lengths_Å": {"Cl160–H159": 1.32, "Si15–H159": 2.33, "Si11–Cl160": 3.78}}, {"state": "the path's end", "is": "a minimum", "energy_eV": 2.93, "lengths_Å": {"Cl160–H159": 1.29, "Si15–H159": 4.97, "Si11–Cl160": 3.91}, "stiff_vibrations_per_cm": [2155, 2158, 2817], "bonded_neighbours_Å": {"Si11": "Si27 2.35, Si23 2.35, Si12 2.40", "Si15": "Si27 2.35, Si31 2.36, Si16 2.40", "H159": "Cl160 1.29", "Cl160": "H159 1.29"}, "loewdin_charges_e": {"Si11": 0.03, "Si15": 0.02, "H159": 0.26, "Cl160": -0.18, "mean of all atoms": 0.04}, "moments_muB": {"cell": 0.0, "Si15": 0.56, "Si11": -0.56}, "gap_eV": {"r²SCAN+rVV10": 1.2, "HSE06-D3(BJ)": 1.52}, "dipole_e_Å": 0.11}, {"state": "the surface after the step", "is": "a minimum", "stiff_vibrations_per_cm": [2156, 2158], "bonded_neighbours_Å": {"Si11": "Si27 2.35, Si23 2.36, Si12 2.40", "Si15": "Si27 2.35, Si31 2.35, Si16 2.40"}, "loewdin_charges_e": {"Si11": 0.02, "Si15": 0.02, "mean of all atoms": 0.04}, "moments_muB": {"cell": 0.0, "Si15": -0.57, "Si11": 0.57}, "gap_eV": {"r²SCAN+rVV10": 1.23, "HSE06-D3(BJ)": 1.55}, "band_edges_from_the_vacuum_eV": {"r²SCAN+rVV10": {"highest_filled": -5.12, "lowest_empty": -3.89}, "HSE06-D3(BJ)": {"highest_filled": -5.29, "lowest_empty": -3.74}}, "dipole_e_Å": 0.16}, {"state": "the leaving gas", "is": "a molecule of HCl", "lengths_Å": {"Cl160–H159": 1.28}, "stiff_vibrations_per_cm": [2970], "bonded_neighbours_Å": {"H159": "Cl160 1.28", "Cl160": "H159 1.28"}, "loewdin_charges_e": {"H159": 0.28, "Cl160": -0.19, "mean of all atoms": 0.05}, "homo_lumo_gap_eV": {"r²SCAN+rVV10": 7.77, "HSE06-D3(BJ)": 8.29}}]}, "structures": {"about": "Positions in Å of the reacting groups and the atoms that hold them, with the vacuum along +z. The slab is periodic in its plane, so two bonded atoms may be printed a cell apart. The minima and saddles are r²SCAN+rVV10's.", "the path's start": "Si11 8.55 7.80 14.85; Si12 10.97 7.80 14.88; Si15 8.55 11.70 14.88; Si16 10.96 11.70 14.88; Si23 7.92 5.84 13.67; Si27 7.92 9.76 13.67; Si31 7.92 13.65 13.68; H159 8.02 11.69 16.28; Cl160 7.81 7.80 16.80", "the saddle": "Si11 8.61 7.84 14.63; Si12 10.99 7.81 14.86; Si15 8.52 11.71 14.95; Si16 10.94 11.71 14.89; Si23 7.90 5.83 13.66; Si27 7.88 9.83 13.68; Si31 7.93 13.63 13.70; H159 8.19 10.45 16.72; Cl160 8.21 9.40 17.58", "the path's end": "Si11 8.57 7.79 14.81; Si12 10.97 7.80 14.87; Si15 8.57 11.71 14.82; Si16 10.97 11.71 14.87; Si23 7.91 5.84 13.67; Si27 7.90 9.75 13.70; Si31 7.92 13.67 13.67; H159 4.99 8.95 16.87; Cl160 6.01 9.71 17.06"}, "notes_on_the_results": {"doubts": ["Another proposed path, which might be lower, came to nothing in DFT. The path has a hump, at which no saddle was found."]}, "run_times": ["relaxations with the learned potential PET-MAD and D3(BJ) (160 atoms): 23 s on 8 vCPUs (Intel Xeon).", "search for the step's paths with the learned potential PET-MAD and D3(BJ) (160 atoms): 4,713 s on 16 vCPUs (AMD EPYC).", "r²SCAN+rVV10 relaxation in our DFT code, with the learned potential PET-MAD choosing the steps, 6 runs (158 to 160 atoms): 111 to 550 s each on 16 vCPUs (AMD EPYC, Intel Xeon).", "r²SCAN+rVV10 single point in our DFT code, with a search for lower electronic states, 11 runs (158 to 160 atoms): 127 to 591 s each on 16 vCPUs (AMD EPYC, Intel Xeon).", "r²SCAN+rVV10 search for saddles and their ends in our DFT code, with the learned potential PET-MAD choosing the steps (160 atoms): 16,577 s on 16 vCPUs (AMD EPYC).", "r²SCAN+rVV10 relaxation of a molecule in our DFT code, with the learned potential PET-MAD choosing the steps (2 atoms): 40 s on 8 vCPUs (Intel Xeon).", "r²SCAN+rVV10 single point of a molecule in our DFT code, with a search for lower electronic states (2 atoms): 14 s on 8 vCPUs (AMD EPYC).", "rev-vdW-DF2 single point of a molecule in our DFT code, with a search for lower electronic states (2 atoms): 16 s on 8 vCPUs (Intel Xeon).", "RPBE single point of a molecule in our DFT code, with a search for lower electronic states (2 atoms): 9 s on 8 vCPUs (Intel Xeon).", "HSE06-D3(BJ) single point of a molecule in our DFT code, with a search for lower electronic states (2 atoms): 16 s on 8 vCPUs (Intel Xeon).", "rev-vdW-DF2 single point in our DFT code, with a search for lower electronic states (160 atoms): 172 s on 16 vCPUs (Intel Xeon).", "RPBE single point in our DFT code, with a search for lower electronic states (160 atoms): 133 s on 16 vCPUs (AMD EPYC).", "HSE06-D3(BJ) single point in our DFT code, with a search for lower electronic states (160 atoms): 2,032 s on 16 vCPUs (Intel Xeon).", "rev-vdW-DF2 single points on 3 structures in our DFT code, with a search for lower electronic states (160 atoms): 966 s on 16 vCPUs (Intel Xeon).", "RPBE single points on 3 structures in our DFT code, with a search for lower electronic states (160 atoms): 505 s on 16 vCPUs (AMD EPYC).", "HSE06-D3(BJ) single points on 3 structures in our DFT code, with a search for lower electronic states (160 atoms): 2,631 s on 16 vCPUs (AMD EPYC).", "r²SCAN+rVV10 force constants by finite differences in our DFT code, 4 runs (158 to 160 atoms): 766 to 6,138 s each on 16 vCPUs (AMD EPYC, Intel Xeon).", "r²SCAN+rVV10 force constants by finite differences in our DFT code (2 atoms): 36 s on 8 vCPUs (Intel Xeon)."]}